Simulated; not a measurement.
{"formula": "LaY2Ni3In3", "space_group": "Amm2", "property": "relaxed structure and formation energy", "method": {"name": "r²SCAN", "program": "dft", "known_error": "On alloys and other crystals with few anions or none in our tests, it missed measured formation enthalpies by 0.05 eV per atom and volumes by 1.5% on average. Its competing phases and elements may have used any of our builds. Put on one zero, their energies agreed within 0.13 meV per atom in nine of ten, but about one magnetic run in fifty ended in another state."}, "notes": ["A learned potential took the relaxation's first steps, and DFT finished it. No distortion of lower symmetry was looked for, except any that an order of spins or orbitals brings, so the crystal may be unstable against one.", "The hull is built from a list of measured and predicted phases of these elements, in the same method. Most of those were relaxed by a learned potential and then loosely by DFT, which in a few left the potential's cell as it was.", "In our tests the cohesive energies of 22 transition metals missed by 0.4 eV per atom on average, and a compound carries its elements' errors in proportion.", "The states at the Fermi level are averaged over about 0.1 eV.", "A label such as Ni1 counts that element's sites, in the structure's order.", "Our list of phases has no other structure of this formula, so none was compared."], "structure": {"cell": {"a": 3.821, "b": 12.869, "c": 7.586}, "sites": [["La", "2a", 0, 0, 0], ["Y", "4d", 0, 0.2054, 0.375], ["Ni", "2a", 0, 0, 0.5832], ["Ni", "4e", 0.5, 0.1662, 0.0796], ["In", "2b", 0.5, 0, 0.3414], ["In", "4e", 0.5, 0.1292, 0.7021]], "relaxed_in": "r²SCAN", "before_relaxation": {"source": "a calculated one from the Open Quantum Materials Database", "space_group": "Amm2", "cell": {"a": 3.89, "b": 12.893, "c": 7.569}, "sites": [["La", "2a", 0, 0, 0], ["Y", "4d", 0, 0.2049, 0.3776], ["Ni", "2a", 0, 0, 0.5856], ["Ni", "4e", 0.5, 0.1653, 0.082], ["In", "2b", 0.5, 0, 0.3421], ["In", "4e", 0.5, 0.1294, 0.705]]}}, "values": {"formation_energy_eV_per_atom": -0.524, "energy_above_hull_meV_per_atom": 24, "cohesive_energy_eV_per_atom": 4.23, "band_gap_eV": 0.0, "states_at_fermi_level_per_eV_per_atom": 0.73, "unenhanced_sommerfeld_coefficient_mJ_per_K2_per_mol_of_atoms": 1.71, "density_g_per_cm3": 7.45, "volume_Å3_per_atom": 20.73, "magnetic_order": "none", "dimensions_of_bonding": 3, "is_polar": true, "nearest_neighbours_Å": {"Ni–In": 2.65, "La–Ni": 2.93, "Y–Ni": 2.96}, "neighbours": {"La": "5 Ni (4 at 2.93 and 1 at 3.16 Å), 6 In (2 at 3.22 and 4 at 3.39 Å) and 2 La at 3.82 Å", "Y": "5 Ni (2 at 2.96, 2 at 2.99 and 1 at 3.08 Å) and 6 In (2 at 3.15, 2 at 3.27 and 2 at 3.28 Å)", "Ni1": "6 In (2 at 2.65 and 4 at 2.69 Å), 2 Y at 3.08 Å and 1 La at 3.16 Å", "Ni2": "3 In (1 at 2.79, 1 at 2.90 and 1 at 2.92 Å), 2 La at 2.93 Å and 4 Y (2 at 2.96 and 2 at 2.99 Å)", "In1": "4 Ni (2 at 2.65 and 2 at 2.92 Å), 2 In at 3.20 Å, 2 La at 3.22 Å and 4 Y at 3.27 Å", "In2": "4 Ni (2 at 2.69, 1 at 2.79 and 1 at 2.90 Å), 4 Y (2 at 3.15 and 2 at 3.28 Å), 2 In at 3.20 and 3.32 Å and 2 La at 3.39 Å"}, "shortest_distances_of_other_pairs_Å": {"Y–Y": 3.82, "Ni–Ni": 3.82, "La–Y": 3.88}, "lowest_mixture_of_other_formulas": [{"formula": "YNi2In", "space_group": "Pmma", "share_of_atoms": 0.381, "formation_energy_eV_per_atom": -0.466, "structure_is_by_analogy": true}, {"formula": "Y2Ni2In", "space_group": "Cmmm", "share_of_atoms": 0.318, "formation_energy_eV_per_atom": -0.537, "structure_is_from": "the Materials Project"}, {"formula": "La3In5", "space_group": "Cmcm", "share_of_atoms": 0.254, "formation_energy_eV_per_atom": -0.686, "structure_is_by_analogy": true}, {"formula": "LaNiIn", "space_group": "C2/m", "share_of_atoms": 0.048, "formation_energy_eV_per_atom": -0.543, "structure_is_from": "OQMD"}], "energy_above_that_mixture_meV_per_atom": 24}, "notes_on_the_results": {"notes": ["The formation energy is relative to double hcp La, hcp Y (ferromagnetic in r²SCAN, unlike the real metal; the moments lower that metal by about 40 meV per Y atom), ferromagnetic fcc Ni and tetragonal In.", "No lower state came from starting with parallel spins."]}, "run_times": {"relaxation_and_ground_state": ["The learned potential PET-OMat, first guess at the structure, which DFT may not use (9 atoms): 14 s on 4 vCPUs (AMD EPYC).", "r²SCAN single point, 5 runs (9 atoms): from 13 s (168 k-points, light settings) to 40 s (480 k-points) on 4 vCPUs (AMD EPYC), summing to 2.2 min.", "r²SCAN relaxation (9 atoms, 224 k-points, 5 steps): 15 s on 16 vCPUs (AMD EPYC).", "r²SCAN single point with band energies (9 atoms, 240 k-points, bands at 211 k-points): 21 s on 16 vCPUs (AMD EPYC).", "Together these used 20 vCPU-minutes."]}}